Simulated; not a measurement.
{"material": "amorphous Hf₀.₈Al₀.₂O₁.₁₆N₀.₅ on GaN", "family": "amorphous insulators on GaN and silicon carbide", "design": {"channel": "GaN", "host": "Hf", "guest": "Al", "share": 0.2, "nitrogen": 0.3}, "what": "one cell of amorphous Hf₀.₈Al₀.₂O₁.₁₆N₀.₅", "formula": "Al8Hf32N20O46", "method": "Quenched from the melt with the learned potential PET-MAD, which also gave the vibrations, and relaxed with its cell in r²SCAN (our DFT code). The gap with vibrations is from one snapshot, so its difference from the gap at rest is noisy. A gap is at Γ. It passes over one filled level for every 20 anions, and up to as many empty ones that are spread over fewer than ten atoms. The optical permittivity is from r²SCAN in VASP.", "check_against_measurements": {"summary": "Barriers for holes were compared with 18 photoemission values from three groups, mostly of simple oxides on GaN. A change of insulator within one group's values was 0.63 eV off, against 1.03 eV for predicting no change, but among the metal oxides alone it was hardly better than predicting no change. Barriers for electrons failed the same check (1.6 eV off, no better than no change), and oxynitrides, the interface's own dipole and the other properties are unchecked.", "properties": {"barrier for holes": {"bar": "missed, with an error in a change of 0.63 eV, where 0.5 was allowed and predicting no change gives 1.03", "least_change_taken_as_resolved": "0.65 eV"}}, "failed": {"barrier for electrons": "an error in a change of 1.63 eV, against a bar of 0.50 and 1.60 for predicting no change"}}, "known_limit": "Against 12 measured cases on GaN and SiC, ten of this method's conduction edges were within about 0.8 eV, as often high as low. MgO's was about 3 eV too low, and that of an oxide of Al and Ti 1.5 eV too high. So a change in the barrier for electrons between insulators was no better than predicting none.", "caveats": ["By our own rule, a cell is partly crystallised if its cations' strongest Bragg peak is over half a perfect crystal's. Glassy ones have 0.15 to 0.4 of it, and some lie between.", "The hybrid's gaps of these glasses can miss those of real films by about 2 eV either way. Silica's is 9.9 eV against a measured 8.9 (Afanas'ev and Stesmans, 2000), and MgO's barriers on GaN are 2.3 eV for holes and 0.1 for electrons, against a measured 1.2 and 2.8 (Supardan and colleagues, 2019)."], "quench_ps": 13.8, "partly_crystallised": false, "density_g_cm3": 8.581, "optical_permittivity_zz": 4.803, "gap_ev": {"r2scan": 3.286, "hse06": 4.113, "dielectric_dependent_pbe0": 4.521, "dielectric_dependent_pbe0_with_vibrations": 4.029}, "cations": {"Al": {"anions_around": 4.25, "median_bond_angstrom": 1.817}, "Hf": {"anions_around": 6.094, "median_bond_angstrom": 2.131}}, "largest_force_left_ev_angstrom": 0.022, "structure_from_learned_potential": {"lattice_angstrom": [[11.105, 0.0, 0.0], [0.0, 11.105, 0.0], [0.0, 0.0, 11.105]], "sites_fractional": [["O", 0.3516, 0.2013, 0.6044], ["O", 0.2251, 0.3913, 0.7047], ["O", 0.2015, 0.3568, 0.4736], ["O", 0.9567, 0.5425, 0.0808], ["O", 0.4612, 0.9871, 0.5501], ["O", 0.9637, 0.562, 0.3619], ["Hf", 0.3634, 0.4062, 0.5755], ["Hf", 0.54, 0.9634, 0.3876], ["Hf", 0.9695, 0.091, 0.0385], ["Hf", 0.0502, 0.9951, 0.6515], ["Hf", 0.7403, 0.1856, 0.5391], ["Al", 0.8395, 0.6508, 0.0879], ["Hf", 0.4685, 0.2096, 0.7602], ["N", 0.3382, 0.2576, 0.8846], ["O", 0.8379, 0.3705, 0.2338], ["O", 0.1318, 0.7336, 0.1559], ["Hf", 0.2401, 0.0249, 0.8734], ["N", 0.1265, 0.1348, 0.7619], ["O", 0.4286, 0.7639, 0.4648], ["Hf", 0.0295, 0.118, 0.343], ["O", 0.1298, 0.8943, 0.7988], ["O", 0.3262, 0.593, 0.0269], ["Hf", 0.3611, 0.4413, 0.88], ["Al", 0.6309, 0.4143, 0.8975], ["O", 0.4117, 0.0348, 0.8048], ["O", 0.891, 0.8815, 0.7531], ["N", 0.509, 0.7415, 0.9703], ["O", 0.4746, 0.5344, 0.2782], ["O", 0.6571, 0.7939, 0.4186], ["Hf", 0.2826, 0.3412, 0.3023], ["Hf", 0.7731, 0.0205, 0.777], ["Hf", 0.8622, 0.426, 0.4161], ["O", 0.3003, 0.8832, 0.9861], ["Hf", 0.1432, 0.2728, 0.8978], ["O", 0.9853, 0.293, 0.0148], ["O", 0.3508, 0.2857, 0.1435], ["N", 0.0126, 0.365, 0.7773], ["O", 0.6688, 0.5441, 0.8064], ["Hf", 0.4568, 0.8881, 0.0884], ["O", 0.9964, 0.404, 0.533], ["O", 0.6299, 0.0992, 0.683], ["N", 0.0488, 0.941, 0.3089], ["Hf", 0.6585, 0.7259, 0.8574], ["Hf", 0.2886, 0.0647, 0.4885], ["O", 0.4134, 0.7555, 0.1998], ["Hf", 0.8549, 0.724, 0.6259], ["N", 0.1609, 0.1197, 0.0166], ["Al", 0.0245, 0.8468, 0.178], ["N", 0.6599, 0.764, 0.663], ["N", 0.3918, 0.7914, 0.7301], ["Al", 0.8902, 0.3972, 0.0886], ["N", 0.2088, 0.5083, 0.2637], ["O", 0.4141, 0.0722, 0.0868], ["Hf", 0.3257, 0.7288, 0.8927], ["N", 0.0992, 0.1198, 0.5173], ["O", 0.1246, 0.6738, 0.9145], ["O", 0.964, 0.8327, 0.5342], ["N", 0.9889, 0.9105, 0.0297], ["N", 0.6617, 0.0961, 0.3983], ["N", 0.857, 0.1211, 0.8947], ["Hf", 0.5149, 0.9197, 0.7073], ["N", 0.1928, 0.1783, 0.285], ["N", 0.4896, 0.3973, 0.7198], ["O", 0.8708, 0.0837, 0.6302], ["O", 0.1751, 0.7191, 0.404], ["O", 0.3829, 0.0218, 0.3353], ["Hf", 0.5081, 0.5953, 0.1057], ["Hf", 0.3359, 0.6491, 0.3356], ["Hf", 0.7148, 0.7785, 0.2521], ["Hf", 0.8607, 0.2958, 0.8424], ["N", 0.202, 0.9077, 0.5538], ["O", 0.2917, 0.5869, 0.7775], ["Al", 0.2729, 0.1407, 0.1403], ["Hf", 0.992, 0.8005, 0.8872], ["O", 0.555, 0.5522, 0.51], ["Al", 0.5703, 0.7094, 0.5249], ["O", 0.1176, 0.6265, 0.6151], ["Hf", 0.1179, 0.5327, 0.4503], ["O", 0.5898, 0.324, 0.2269], ["N", 0.6847, 0.3601, 0.4627], ["O", 0.1771, 0.4477, 0.9435], ["Al", 0.558, 0.4142, 0.3592], ["Hf", 0.1004, 0.539, 0.7764], ["O", 0.8029, 0.5641, 0.555], ["Hf", 0.5188, 0.2429, 0.0685], ["O", 0.4277, 0.3398, 0.4139], ["N", 0.6866, 0.6319, 0.1523], ["O", 0.6617, 0.144, 0.1114], ["O", 0.7552, 0.3173, 0.6953], ["O", 0.9425, 0.6483, 0.763], ["O", 0.8833, 0.7655, 0.1961], ["O", 0.603, 0.9089, 0.2048], ["Hf", 0.734, 0.2056, 0.2591], ["O", 0.8789, 0.226, 0.4178], ["O", 0.8159, 0.7269, 0.9498], ["O", 0.6421, 0.914, 0.8511], ["Hf", 0.6602, 0.4649, 0.6285], ["Hf", 0.1499, 0.5744, 0.0966], ["Al", 0.0915, 0.8502, 0.4357], ["N", 0.5095, 0.4428, 0.0004], ["N", 0.3133, 0.5646, 0.5005], ["O", 0.7783, 0.4004, 0.9702], ["Hf", 0.2803, 0.7301, 0.5939], ["O", 0.5989, 0.2511, 0.8931], ["O", 0.9005, 0.1285, 0.1998], ["Hf", 0.1029, 0.2783, 0.6207]]}, "structure_after_r2scan": {"lattice_angstrom": [[10.813, 0.194, -0.313], [0.194, 11.269, -0.065], [-0.313, -0.065, 11.04]], "sites_fractional": [["O", 0.3356, 0.2063, 0.5995], ["O", 0.2356, 0.4098, 0.7023], ["O", 0.1988, 0.3646, 0.4711], ["O", 0.9562, 0.547, 0.0771], ["O", 0.4504, 0.9838, 0.5198], ["O", 0.9305, 0.5663, 0.3569], ["Hf", 0.3701, 0.4257, 0.5718], ["Hf", 0.5581, 0.9523, 0.362], ["Hf", 0.982, 0.0829, 0.0401], ["Hf", 0.0532, 0.0156, 0.6746], ["Hf", 0.7312, 0.1885, 0.5329], ["Al", 0.8387, 0.664, 0.0924], ["Hf", 0.4687, 0.2122, 0.7571], ["N", 0.3509, 0.2671, 0.8978], ["O", 0.8438, 0.3603, 0.2264], ["O", 0.167, 0.7312, 0.1752], ["Hf", 0.2662, 0.0294, 0.8995], ["N", 0.1432, 0.1461, 0.7748], ["O", 0.4054, 0.7606, 0.4684], ["Hf", 0.0303, 0.1184, 0.3475], ["O", 0.1294, 0.9113, 0.8209], ["O", 0.3312, 0.5927, 0.0262], ["Hf", 0.3613, 0.4518, 0.8787], ["Al", 0.6252, 0.4127, 0.881], ["O", 0.409, 0.0431, 0.786], ["O", 0.8933, 0.8857, 0.7365], ["N", 0.5186, 0.7371, 0.9801], ["O", 0.4683, 0.5318, 0.2816], ["O", 0.6458, 0.7806, 0.4114], ["Hf", 0.276, 0.3355, 0.3059], ["Hf", 0.7673, 0.0245, 0.7708], ["Hf", 0.8515, 0.4123, 0.4059], ["O", 0.3004, 0.8778, 0.9974], ["Hf", 0.1532, 0.2727, 0.9174], ["O", 0.9881, 0.2959, 0.017], ["O", 0.3574, 0.2613, 0.1624], ["N", 0.0193, 0.3648, 0.7761], ["O", 0.6676, 0.5547, 0.8045], ["Hf", 0.473, 0.8908, 0.1047], ["O", 0.9919, 0.4076, 0.5293], ["O", 0.6207, 0.1074, 0.6692], ["N", 0.0571, 0.9463, 0.3177], ["Hf", 0.6513, 0.733, 0.8558], ["Hf", 0.2754, 0.0696, 0.489], ["O", 0.4282, 0.7468, 0.2066], ["Hf", 0.8395, 0.7328, 0.6251], ["N", 0.1714, 0.1203, 0.0367], ["Al", 0.0437, 0.8424, 0.1885], ["N", 0.6499, 0.7732, 0.656], ["N", 0.3941, 0.7954, 0.7371], ["Al", 0.8887, 0.4048, 0.0848], ["N", 0.1945, 0.5004, 0.2592], ["O", 0.416, 0.0667, 0.044], ["Hf", 0.3336, 0.7339, 0.9012], ["N", 0.0947, 0.1263, 0.5288], ["O", 0.1166, 0.6777, 0.9205], ["O", 0.9124, 0.7991, 0.4776], ["N", 0.9983, 0.9056, 0.0409], ["N", 0.659, 0.0982, 0.3872], ["N", 0.8762, 0.1141, 0.884], ["Hf", 0.5049, 0.921, 0.6889], ["N", 0.214, 0.1585, 0.3164], ["N", 0.4958, 0.4009, 0.7291], ["O", 0.865, 0.0864, 0.6277], ["O", 0.1505, 0.7188, 0.4059], ["O", 0.3964, 0.9927, 0.2589], ["Hf", 0.526, 0.5965, 0.1191], ["Hf", 0.3157, 0.6626, 0.3228], ["Hf", 0.7971, 0.7004, 0.3318], ["Hf", 0.8705, 0.2924, 0.8424], ["N", 0.1736, 0.9027, 0.5705], ["O", 0.2806, 0.6043, 0.7753], ["Al", 0.3009, 0.1099, 0.1685], ["Hf", 0.9926, 0.8104, 0.8889], ["O", 0.5288, 0.556, 0.5387], ["Al", 0.5576, 0.7087, 0.5195], ["O", 0.0957, 0.6298, 0.6125], ["Hf", 0.1075, 0.536, 0.4483], ["O", 0.5931, 0.3201, 0.2184], ["N", 0.6801, 0.3683, 0.4633], ["O", 0.1772, 0.4519, 0.9426], ["Al", 0.5524, 0.4044, 0.3459], ["Hf", 0.0903, 0.5435, 0.7755], ["O", 0.7808, 0.5836, 0.5325], ["Hf", 0.5104, 0.2466, 0.0525], ["O", 0.429, 0.341, 0.4155], ["N", 0.7102, 0.6183, 0.1824], ["O", 0.6554, 0.1373, 0.0967], ["O", 0.7539, 0.3216, 0.6964], ["O", 0.9277, 0.6506, 0.7652], ["O", 0.9054, 0.7608, 0.2073], ["O", 0.6256, 0.9063, 0.204], ["Hf", 0.7339, 0.1934, 0.2447], ["O", 0.8725, 0.2229, 0.4156], ["O", 0.8124, 0.7398, 0.9547], ["O", 0.6394, 0.92, 0.8392], ["Hf", 0.6669, 0.4759, 0.6312], ["Hf", 0.1513, 0.5752, 0.0911], ["Al", 0.0659, 0.8481, 0.4454], ["N", 0.5177, 0.4446, 0.9997], ["N", 0.2949, 0.5705, 0.4955], ["O", 0.7792, 0.4006, 0.9578], ["Hf", 0.2684, 0.7281, 0.6011], ["O", 0.6064, 0.2462, 0.8853], ["O", 0.9079, 0.1281, 0.1949], ["Hf", 0.1192, 0.2857, 0.6272]]}, "run_times": ["r²SCAN and HSE06 on the channel's crystal in our DFT code (4 atoms): 11 s on 16 vCPUs (Intel Xeon).", "melt, quench and vibrations of the glass with PET-MAD, 6 runs (106 atoms): 945 to 2,847 s each on 4 vCPUs (AMD EPYC, Intel Xeon).", "r²SCAN relaxation of the glass in our DFT code, 6 runs (106 atoms): 215 to 670 s each on 16 vCPUs (AMD EPYC, Intel Xeon).", "levels of the glass in our DFT code, once with HSE06 and twice with dielectric-dependent PBE0, 6 runs (106 atoms): 436 to 1,176 s each on 16 vCPUs (AMD EPYC, Intel Xeon).", "melt and quench of the insulator on the channel with PET-MAD, 10 runs (282 atoms): 505 to 1,475 s each on 16 vCPUs (AMD EPYC, Intel Xeon).", "r²SCAN relaxation of the stack in our DFT code, 10 runs (372 atoms): 505 to 1,311 s each on 16 vCPUs (Intel Xeon)."]}